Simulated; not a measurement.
{"formula": "Ru2RhGa3", "space_group": "P4/mmm", "property": "plasma frequency and Fermi velocity", "method": {"name": "r²SCAN", "program": "The DFT code and BoltzTraP2 26.3.1", "known_error": "In our tests on 28 metals, its plasma frequencies missed the measured ones by 13% in the median and were mostly too high, most of all in the magnets Fe and FeSn, at 1.7 and 2.6 times the measured."}, "notes": ["BoltzTraP2 interpolated the bands from 576 irreducible k-points. The sums over the Fermi surface are at 300 K, without spin–orbit coupling. The plasma frequency is Drude's, unscreened. All electrons are taken to have one mean free path λ, which isn't calculated. Correlations that make electrons heavier are left out."], "caution": "The crystal's structure or ground state is in some doubt; see the notes after the results.", "structure": {"cell": {"a": 2.997, "c": 8.999}, "sites": [["Ru", "2g", 0, 0, 0.3329], ["Rh", "1a", 0, 0, 0], ["Ga", "1d", 0.5, 0.5, 0.5], ["Ga", "2h", 0.5, 0.5, 0.1706]], "relaxed_in": "r²SCAN", "starting_structure": "a calculated one from the Alexandria database"}, "values": {"plasma_frequency_eV": 5.92, "rms_fermi_velocity_1e5_m_per_s": 5.48, "resistivity_times_mean_free_path_1e-16_ohm_m2": 9.34, "lowest_plasma_frequency_eV": 5.09, "highest_plasma_frequency_eV": 6.3, "resistivity_times_mean_free_path_along_best_axis_1e-16_ohm_m2": 8.16, "resistivity_times_mean_free_path_along_worst_axis_1e-16_ohm_m2": 13.1}, "ground_state": {"method": "r²SCAN", "program": "dft", "energy_above_hull_meV_per_atom": 9, "magnetic_order": "none"}, "notes_on_the_results": {"notes": ["The plasma frequency is 6.30 eV in the ab plane and 5.09 along c, with a root mean square of 5.92. On their own k-mesh, these sums have 0.60 states per eV and atom at the Fermi level.", "The resistivity times λ is 8.16 × 10⁻¹⁶ Ω m² in the ab plane and 13.1 along c, with a harmonic mean of 9.34.", "The remaining notes are on the crystal's structure and ground state.", "Another structure of this formula, one built by analogy with a form of LiRu₂Ga₃, in space group Cmmm, lies 8 meV per atom below the crystal."]}, "run_times": {"this_property": ["r²SCAN single point with band energies, 4 runs (6 atoms, 486 k-points): from 17 s (bands at 105 k-points) to 39 s (bands at 320 k-points) on 4 vCPUs (Intel Xeon), summing to 2.0 min.", "r²SCAN single point with band energies (6 atoms, 486 k-points, bands at 576 k-points): 16 s on 16 vCPUs (Intel Xeon).", "BoltzTraP2, band interpolation and Boltzmann transport, 3 runs (6 atoms, 7 bands): from 12 s (234 irreducible k-points) to 17 s (576 irreducible k-points) on 4 vCPUs (Intel Xeon), summing to 42 s.", "Together these used 15 vCPU-minutes."]}}